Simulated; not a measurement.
{"formula": "MnPdAuAl", "space_group": "F-43m", "property": "plasma frequency and Fermi velocity", "method": {"name": "r²SCAN", "program": "The DFT code and BoltzTraP2 26.3.1", "known_error": "In our tests on 28 metals, its plasma frequencies missed the measured ones by 13% in the median and were mostly too high, most of all in the magnets Fe and FeSn, at 1.7 and 2.6 times the measured."}, "notes": ["BoltzTraP2 interpolated the bands from 120 irreducible k-points. The sums over the Fermi surface are at 300 K, without spin–orbit coupling. The plasma frequency is Drude's, unscreened. All electrons are taken to have one mean free path λ, which isn't calculated. Correlations that make electrons heavier are left out.", "These are the figures of the magnetic order that is given, and can change much with that order.", "The remaining notes are on the crystal's structure and ground state.", "r²SCAN can give a metal moments that are too large, or that the real one lacks, and can choose the wrong order."], "structure": {"cell": {"a": 6.257}, "sites": [["Mn", "4a", 0, 0, 0], ["Pd", "4c", 0.25, 0.25, 0.25], ["Au", "4d", 0.75, 0.75, 0.75], ["Al", "4b", 0.5, 0.5, 0.5]], "relaxed_in": "r²SCAN", "starting_structure": "a calculated one from the Alexandria database"}, "values": {"plasma_frequency_eV": 7.45, "rms_fermi_velocity_1e5_m_per_s": 9.49, "resistivity_times_mean_free_path_1e-16_ohm_m2": 8.87, "spin_polarisation_of_current_percent": 35}, "ground_state": {"method": "r²SCAN", "program": "dft", "energy_above_hull_meV_per_atom": 87, "magnetic_order": "ferromagnetic"}, "notes_on_the_results": {"notes": ["The mean plasma frequency is 6.12 eV for the majority spin and 4.25 eV for the minority spin, which add in squares. In these sums the two spins have 0.15 and 0.21 states per eV and atom, with root-mean-square velocities of 12.2 and 7.02 × 10⁵ m/s. With one relaxation time, the current's spin polarisation is 35%, in favour of the majority spin."]}, "run_times": {"this_property": ["r²SCAN single point with band energies, 2 runs (4 atoms, 15×15×15 k-mesh, spin-polarised): 30 s (bands at 56 k-points) and 35 s (bands at 120 k-points) on 4 vCPUs (Intel Xeon).", "r²SCAN single point with band energies (4 atoms, 15×15×15 k-mesh, bands at 320 k-points, spin-polarised): 8 s on 16 vCPUs (AMD EPYC).", "BoltzTraP2, band interpolation and Boltzmann transport, 2 runs (4 atoms, 7 bands): 21 s (120 irreducible k-points) and 24 s (56 irreducible k-points) on 4 vCPUs (AMD EPYC).", "Together these used 9.5 vCPU-minutes."]}}